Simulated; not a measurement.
{"formula": "TbMg", "space_group": "Pm-3m", "property": "Bader charges", "method": {"name": "r²SCAN, with Bader's analysis of the density", "program": "our DFT code", "known_error": "In our tests on ten compounds of lanthanides with 4f in the core, our DFT code's charge on the lanthanide was 0.03 to 0.08 e higher than VASP's, and no other element's differed by more."}, "notes": ["A Bader charge is not an oxidation state: in a salt it's usually smaller, and in an alloy it also counts how the atoms share the space.", "Our own script averages the atoms' charges, and gives any maximum of the density on a bond between two like atoms of a non-metal or metalloid to those atoms.", "Electrons between the atoms, as in an electride, count as an atom's unless the density has a maximum there.", "The remaining notes are on the crystal's structure and ground state.", "Tb is calculated as trivalent, with its 4f electrons held in the core, so their moment and levels are left out. Its PAW file is pslibrary's, regenerated with an added f projector that was set by agreement with VASP."], "caution": "The crystal's structure or ground state is in some doubt; see the notes after the results.", "values": {"mean_charges_e": {"Tb": 0.67, "Mg": -0.67}, "mean_basin_volumes_Å3": {"Tb": 27.3, "Mg": 27.7}}, "structure": {"cell": {"a": 3.802}, "sites": [["Tb", "1a", 0, 0, 0], ["Mg", "1b", 0.5, 0.5, 0.5]], "relaxed_in": "r²SCAN", "starting_structure": "a measured one from the Crystallography Open Database"}, "ground_state": {"method": "r²SCAN", "program": "our DFT code", "energy_above_hull_meV_per_atom": 0, "magnetic_order_without_4f_moments": "none"}, "notes_on_the_results": {"notes": ["The remaining notes are on the crystal's structure and ground state.", "Learned potentials relaxed some other structures of this formula and put them higher, and DFT didn't calculate them, so one may still be lower."]}, "run_times": {"this_property": ["Our DFT code, r²SCAN single point with Bader charges (2 atoms, 4,000 k-points): 6 s on 4 vCPUs (AMD EPYC)."]}}